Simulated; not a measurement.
{"formula": "Ce", "space_group": "Fm-3m", "property": "phonon-limited electrical resistivity", "method": {"name": "Harmonic phonons and their coupling to the electrons by linear response in r²SCAN, without spin–orbit coupling, and then the Boltzmann equation, whose result our own script scales to the converged plasma energy", "program": "dft", "known_error": "In our tests it gave 0.8 to 1.4 times the measured resistivities of 15 elements, and over twice that of Cd, but no crystal in those tests has f electrons among its bands."}, "notes": ["The mesh of phonons stands for a supercell 16 Å wide. The electrons' smearing of 0.4 eV, with which the phonons were calculated, can hide a weak charge-density wave. For the sums over the Fermi surface, the phonons and their coupling were interpolated onto a much denser mesh.", "The wire is a square one along an edge of the cubic cell, whose walls scatter every electron diffusely. Wires in other directions may differ: in our two tests on cubic metals, they gave up to 7% more in NiAl, and about twice as much in ReO₃.", "r²SCAN treats the f electrons of Ce as ordinary band electrons, which is wrong where they are nearly localised. Their repulsion, which is left out, makes them heavier and scatters the carriers, so the real resistivity may be several times higher. Spin–orbit coupling is left out, which may matter with Ce.", "In our tests on 20 superconductors, λ in r²SCAN was typically 1.5 times the value inferred from experiment.", "The remaining notes are on the crystal's structure and ground state.", "r²SCAN leaves the 4f electron of trivalent Ce at the Fermi level, which can make an insulator a metal. A partly filled 4f shell has several states in r²SCAN, and a calculation can end in one that is up to 0.1 eV per atom above the lowest."], "caution": "Some of these results are doubtful; see the notes after them.", "values": {"resistivity_300K_microohm_cm": 16, "resistivity_rise_300K_percent_per_K": 0.34, "resistivity_77K_microohm_cm": 3.3, "resistivity_of_8nm_wire_along_best_of_three_axes_300K_microohm_cm": 28, "current_weighted_mean_free_path_300K_nm": 6.3, "drude_lifetime_300K_fs": 14, "electronic_thermal_conductivity_by_wiedemann_franz_300K_W_per_m_K": 46, "plasma_energy_eV": 4.6, "root_mean_square_fermi_speed_1e6_m_per_s": 0.37, "states_of_both_spins_at_fermi_level_per_eV_per_atom": 1.53, "electron_phonon_coupling_lambda": 0.25, "transport_electron_phonon_coupling": 0.33, "phonon_energy_below_which_half_of_the_transport_coupling_lies_meV": 10, "phonon_energy_below_which_half_of_the_resistivity_at_77K_lies_meV": 9.7}, "measured": ["The measured resistivity is 74.4 μΩ cm, at room temperature, on a polycrystal (quoted by Wikipedia).", "A measured resistivity includes scattering by defects, and in a magnet by spins.", "Measured on Ce (fcc, Fm-3m): resistivity 78 μΩ cm (293 K).", "Measured on Ce (fcc, Fm-3m): resistivity 75 μΩ cm (293 K).", "Measured on Ce (fcc, Fm-3m): resistivity 77 μΩ cm (298 K)."], "structure": {"cell": {"a": 4.664}, "sites": [["Ce", "4a", 0, 0, 0]], "relaxed_in": "r²SCAN", "starting_structure": "a measured one from the Crystallography Open Database"}, "ground_state": {"method": "r²SCAN", "program": "dft", "energy_above_hull_meV_per_atom": 0, "magnetic_order": "none"}, "notes_on_the_results": {"notes": ["In μΩ cm, the resistivity is 1207 times the transport coupling, λ_tr, over the square of the plasma energy in eV, times 0.98 for how fully 300 K excites the phonons, and times 0.87 for the rest: the current favours the states that scatter least, and the bands change within kT of the Fermi level. The rise with temperature and the value at 77 K are by Ziman's formula, which at 77 K lay 10 to 80% above the full Boltzmann equation in our tests.", "The mean free path isn't scaled to the converged plasma energy, and its convergence with the mesh for the Fermi surface wasn't checked. With an eighth of the points on the mesh for the Fermi surface, the resistivity comes out 2% higher, and the wire's differs by 1%. The full mesh's density of states is within 3% of the converged one. The phonons' own mesh wasn't refined. The phonons were calculated directly at none of the wavevectors that would double the primitive cell, so an instability there could be missed.", "The remaining notes are on the crystal's structure and ground state.", "Its volume ends 26% smaller and its cell's a ends 10% shorter than in the measured structure from which it began, which is beyond the usual error."]}, "run_times": {"this_property": ["r²SCAN single point (1 atom, 7×7×7 k-mesh): 3 s on 4 vCPUs (AMD EPYC).", "r²SCAN relaxation, 2 runs (1 atom, 4 steps): 4 s (15×15×15 k-mesh) and 5 s (20×20×20 k-mesh) on 4 vCPUs (AMD EPYC).", "r²SCAN DFPT electron–phonon coupling with its ground state, Boltzmann resistivity and Eliashberg equations (1 atom, 15×15×15 k-mesh, 5×5×5 q-mesh, 36×36×36 fine k- and q-mesh): 55 s on 16 vCPUs (AMD EPYC).", "Together these used 15 vCPU-minutes."]}}